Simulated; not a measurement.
{"formula": "SrTcCl6", "space_group": "R-3", "property": "magnetic ordering temperature, exchange couplings and magnons", "method": {"name": "r²SCAN+rVV10 fit to collinear orders' energies, with a classical Monte Carlo", "program": "The DFT code and UppASD 6.0.2", "known_error": "On insulators in our tests, it came within a quarter of the measured ordering temperature for 8 of 17, and was mostly too high."}, "notes": ["These values belong to the calculated collinear order, which may well not be the real one, and another order would have others.", "The couplings are from the energies of collinear orders, with the relaxed crystal held. 10 runs were made, in cells of up to 32 atoms. The k-meshes have 40 to 81 points.", "The model leaves out anisotropy, which can hold a collinear order against a small gain.", "The Curie–Weiss temperature is much rougher than an ordering temperature, and can have the wrong sign where couplings compete.", "A coupling's neighbours are the number of such pairs that an atom of its first site has, on average.", "With the same couplings, quantum spins S would have mean-field and Curie–Weiss temperatures (S + 1)/S times as large as these classical ones.", "The remaining notes are on the crystal's structure and ground state.", "Without a U, the gap in r²SCAN+rVV10 of a compound with moments on an open d shell can be several times too narrow.", "r²SCAN+rVV10 can choose the wrong magnetic order, or give one to a crystal that really has none."], "caution": "Some of these results are doubtful; see the notes after them.", "values": {"neel_temperature_K": null, "mean_field_temperature_K": null, "curie_weiss_temperature_K": -37, "model_keeps_the_order": false, "magnon_bandwidth_meV": null, "mean_spins_with_what_they_induce_μB": {"Tc": 3.0}, "chief_couplings": [{"pair": "Tc–Tc", "distance_Å": 6.37, "neighbours": 6, "spins": "67% opposed", "J_meV": -0.88}, {"pair": "Tc–Tc", "distance_Å": 6.99, "neighbours": 6, "spins": "67% opposed", "J_meV": -0.66}, {"pair": "Tc–Tc", "distance_Å": 9.45, "neighbours": 6, "spins": "parallel", "J_meV": -0.08}]}, "structure": {"cell": {"a": 6.369, "c": 17.819}, "sites": [["Sr", "3a", 0, 0, 0], ["Tc", "3b", 0, 0, 0.5], ["Cl", "18f", 0.0105, 0.3861, 0.0909]], "relaxed_in": "r²SCAN+rVV10", "starting_structure": "a calculated one from the Alexandria database"}, "ground_state": {"method": "r²SCAN+rVV10", "program": "dft", "energy_above_hull_meV_per_atom": 25, "magnetic_order": "antiferromagnetic"}, "notes_on_the_results": {"notes": ["They are fitted to E = −Σ J e·e over pairs of unit vectors, so a positive J favours parallel spins. There are 3 couplings, out to 9.5 Å, which take in those of longer bonds. The fit misses the energies by 0.01 meV per spin, where those energies span 6.1 meV per spin.", "All of one atom's couplings add up to: Tc +2.60 meV. In such a sum each counts as positive where it favours this order. In the model, parallel spins lie 6.1 meV per spin above this order, with the structure held.", "Cooled in UppASD, the model ends in a spiral or canted state, 0.19 meV per spin below this order. That gain is 12.8% of the cooled state's energy. In that state the Tc–Tc pairs at 6.37 Å that are parallel in this order have a mean cosine of −0.96, and the Tc–Tc pairs at 6.37 Å that are opposed in this order have a mean cosine of −0.14.", "In a classical Monte Carlo (UppASD) the cooled state orders at 3.9 K, against 11 K in mean field. Since that state isn't the collinear order that was calculated, neither of its temperatures is given as a value."]}, "run_times": {"this_property": ["r²SCAN+rVV10 single point, 6 runs (16 atoms, spin-polarised): from 44 s (81 k-points) to 3.1 min (72 k-points) on 4 vCPUs (Intel Xeon), summing to 8.2 min.", "r²SCAN+rVV10 single point, 4 runs (32 atoms, spin-polarised): from 46 s (48 k-points) to 75 s (40 k-points) on 16 vCPUs (Intel Xeon), summing to 4.0 min.", "UppASD, classical Heisenberg Monte Carlo temperature scan with the model's ground state (2 spins and 18 couplings per cell, supercells of some thousands of spins): 33 s on 16 vCPUs (AMD EPYC).", "Together these used 1.8 vCPU-hours."]}}